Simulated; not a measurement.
{"formula": "Ba3Sc2NpO9", "space_group": "P-3m1", "property": "band gap", "method": {"name": "HSE06, without phonons or spin–orbit coupling", "program": "dft", "known_error": "We have no test on such magnets, and in our tests on four magnetic dioxides of actinides HSE06 missed the measured gap by 0.3 eV on average."}, "notes": ["Spin–orbit coupling, which is left out, splits a partly filled f shell, and may change this gap markedly.", "The remaining notes are on the crystal's structure and ground state.", "A partly filled 5f shell has several states in r²SCAN, and a calculation can end in one that is up to 0.1 eV per atom above the lowest, with another gap and another ranking of the magnetic orders.", "The ground state's moments on neptunium are the spins alone, without the orbital moments that spin–orbit coupling brings. The real moments on neptunium, and their order, may be quite different, or they may vanish.", "r²SCAN puts the filled 5f levels of neptunium too high and the empty ones too low, so the real gap may be much wider than r²SCAN's, as it was by 1.5 to 2 eV in our tests of three dioxides.", "r²SCAN can choose the wrong magnetic order, or give one to a crystal that really has none."], "caution": "The crystal's structure or ground state is in some doubt; see the notes after the results.", "values": {"band_gap_eV": 3.63, "gap_type": "direct", "valence_top_at": "A", "conduction_bottom_at": "A", "least_direct_gap_eV": 3.63, "band_gap_with_spin_orbit_eV": null}, "structure": {"cell": {"a": 5.929, "c": 7.306}, "sites": [["Ba", "1a", 0, 0, 0], ["Ba", "2d", "1/3", "2/3", 0.3177], ["Sc", "2d", "1/3", "2/3", 0.8489], ["Np", "1b", 0, 0, 0.5], ["O", "3e", 0.5, 0, 0], ["O", "6i", 0.1641, 0.8359, 0.6629]], "relaxed_in": "r²SCAN", "starting_structure": "a calculated one from the Alexandria database"}, "ground_state": {"method": "r²SCAN", "program": "dft", "energy_above_hull_meV_per_atom": 0, "band_gap_eV": 2.3, "band_gap_with_spin_orbit_eV": 1.93, "magnetic_order": "ferromagnetic", "kind_of_order_is_decided_in_this_method": false}, "notes_on_the_results": {"notes": ["Both edges belong to the majority spin.", "HSE06 with spin–orbit coupling isn't set up here for magnets. The change that the coupling makes in r²SCAN would leave a gap of 3.26 eV, but what it does to this partly filled shell there needn't hold in HSE06.", "The remaining notes are on the crystal's structure and ground state.", "The magnetic order is undecided, since the lowest states are too close to rank with confidence."]}, "run_times": {"this_property": ["HSE06 single point with band energies, 2 runs (15 atoms, 36 k-points, bands at 3 k-points, spin-polarised): 2.0 to 2.1 min each on 16 vCPUs (Intel Xeon).", "PBEsol+U single point, 2 runs (15 atoms, 18 k-points, spin-polarised): 12 to 15 s each on 4 vCPUs (Intel Xeon).", "PBEsol+U search for the lowest filling of the orbitals (15 atoms, 18 k-points, spin-polarised, light settings): 2.6 min on 4 vCPUs (Intel Xeon).", "Together these used 78 vCPU-minutes."]}}